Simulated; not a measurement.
{"formula": "Mn2Co4GaSi", "space_group": "R-3m", "property": "magnetic moments under pressure", "method": {"name": "r²SCAN, from cells of slightly less and more volume with the shape and atoms relaxed, at 0 K", "program": "dft", "known_error": "In our tests of r²SCAN on three strongly magnetic metals, the net moment's fall with pressure was within 12% of the measured one in two of them, but three times too small in YFe₂, and in 29 crystals whose d ln m/d ln V was 1 or more, another meta-GGA found no magnetic order in half, and typically differed by a factor of two in the rest."}, "notes": ["The remaining notes are on the crystal's structure and ground state.", "r²SCAN can give a metal moments that are too large, or that the real one lacks, and can choose the wrong order."], "structure": {"cell": {"a": 3.977, "c": 19.493}, "sites": [["Mn", "6c", 0, 0, 0.2506], ["Co", "6c", 0, 0, 0.1276], ["Co", "6c", 0, 0, 0.3781], ["Ga", "3a", 0, 0, 0], ["Si", "3b", 0, 0, 0.5]], "relaxed_in": "r²SCAN", "starting_structure": "a guess, made by putting other elements into another crystal's structure, and relaxing or resizing it with learned potentials"}, "values": {"log_moment_slope_with_log_volume": 0.47, "hydrostatic_bulk_modulus_GPa": 217}, "ground_state": {"method": "r²SCAN", "program": "dft", "energy_above_hull_meV_per_atom": 0, "magnetic_order": "ferromagnetic"}, "notes_on_the_results": {"notes": ["With 2% less and more volume (steps of 0.02 in ln V), and the shape and atoms relaxed, in the same magnetic order, the pressure changes by +4.55 and −4.11 GPa, which is a bulk modulus of 217 GPa. Each 1% of volume changes a by 0.33% and c by 0.34%.", "The integral of the spin density's size, which is 1.35 μB per atom, changes by −0.89% when squeezed and by +0.98% when stretched, so d ln m/d ln V is 0.47. The net moment changes by −0.040 and +0.051 μB per formula unit."]}, "run_times": {"this_property": ["r²SCAN relaxation in a fixed cell, 5 runs (8 atoms, 1,323 k-points, spin-polarised): from 14 s (1 step) to 23 s (3 steps) on 16 vCPUs (AMD EPYC), summing to 90 s."]}}